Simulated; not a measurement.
{"subject": "A step of wet etching: the Si–H bond of SiH(SiH₃)₂–H, attacked in water by H₃PO₄, with 3 further water molecules", "context": "The cluster is a free molecule that stands for one site of silicon, with no lattice to hold it. The etchant is met in hot phosphoric acid. Clusters and etchants are crossed systematically, so this needn't be a workable etch, and one step's rate isn't a film's etch rate.", "cluster_smiles": "[SiH3][SiH:1]([SiH3])[H:2]", "etchant_smiles": "[OH:3]P(O)(O)=O", "numbered_atoms": "1 is the centre, 2 leaves it, and 3 or an atom like it attacks. Protons on N, O, S and halogens are free to move, so the names are of the starting forms.", "total_charge": 0, "method": {"search": "A learned potential (OrbMol-v2), with a correction for the solvent that we fitted to DFT, searched at random for the complexes, intermediates and saddles, with protons passing directly or by way of the other molecules. It kept only paths on which the named etchant breaks the named bond, though a water may bind the centre too, and which leave the cluster's other bonds whole. So an attack by another of the molecules, on another bond or on a capping group may be faster. Most of that search ran on a quicker network that we taught to copy the potential, which then refined the lowest. All structures are closed shells, so no path by way of radicals, or of the solid's own electrons and holes, was searched.", "structures_and_vibrations": "B3LYP-D4 in PySCF, in a C-PCM continuum of water with SMD's radii (but at least 2 Å for metals), then converged the lowest candidates, followed each saddle downhill to both its ends by relaxations in short steps, and gave the vibrations, by differences of its forces. Its basis is def2-SVP on H to F, and def2-TZVP on heavier atoms without the main groups' f functions, with diffuse functions on N, chalcogens and halogens. Every structure, vibration and energy here is from DFT or beyond. ", "energies": "Final energies are single points by PySCF, in the def2-TZVPD basis with density fitting, in SMD's continuum of water at 25 °C, with SMD18's radii for Br and I and at least 2 Å for each metal. Elements past Kr have def2's scalar-relativistic core potentials, and there is no other relativity, no spin–orbit coupling and no counterpoise correction. The second continuum is C-PCM, with 1.2 times the van der Waals radii (1.32 Å for H, and at least 2.4 Å for metals) and no surface tensions. The values in a vacuum are on the same structures. There most ions with two or more negative charges don't bind their last electrons, which only the basis holds in. CCSD(T) is a composite estimate of its basis limit in a vacuum, with ωB97M-V's solvation energy added: Hartree–Fock in quadruple zeta, MP2's correlation extrapolated from triple and quadruple zeta (both by PySCF), and Psi4's DLPNO-CCSD(T) less its local MP2 in triple zeta, with its normal cut-offs, but for a tight one on pairs and looser ones on triples. The bases are jun-cc-pV(n+d)Z for H, B to F and Al to Cl, cc-pwCVnZ for the d block, and aug-cc-pwCVnZ less its highest diffuse shell for the heavier p block, with core potentials from Cu on. The d block's outer cores and the heavier p block's d shells are correlated, and other cores are frozen. On 14 small reactions of ours, the local approximation was 0.014 eV (0.6% of their mean size) from canonical CCSD(T) on average, and at most 0.04 eV (3%), and bound every complex a little too weakly.", "charges_and_bond_orders": "Charges, Wiberg's bond orders (both in intrinsic atomic orbitals) and frontier levels are ωB97M-V's in SMD. Atoms are numbered by their lines in that point's own structure, and angles are in degrees.", "free_energies": "A free energy adds to each method's energy the zero-point and thermal terms of a rigid rotor and harmonic oscillator, with Grimme's free-rotor entropy for soft modes, at 1 mol/L. Each state is the lowest arrangement that was found for it, with no symmetry number or entropy of conformers, so values are for one bond. Changes of conformer and of hydrogen bonds, the moves of protons away from an intermediate's centre or within the reactants' and products' complexes, and a metal's uptake of water are all taken to be fast.", "barriers_and_rates": "The barrier is the largest rise in free energy along the path, from the separate reactants, their complex, or any intermediate that is reached before that rise's top. B3LYP-D4, with estimated thermal terms, judges which minima off the path are so reached. But where such a minimum seemed deep enough to raise the barrier, and its way in lay within about 30 kJ/mol of that top, ωB97M-V at 25 °C settles it for all methods. Every method's barrier is along the path that is lowest by ωB97M-V, which needn't be its own lowest. Rates are Eyring's, with no tunnelling or recrossing. The continuum is that of pure water at 25 °C at every temperature, which is a rough stand-in for a hot or concentrated bath, and its own entropy is counted in the energy. Bringing molecules together costs a gas's entropy here, so a barrier from the separate reactants probably grows too fast with temperature, by roughly 15 kJ/mol in 100 K, and these rates give no reliable activation energy."}, "known_errors": "These calculations missed their check against measurements, in every method. On 31 measured rates of molecules in water, ωB97M-V's barriers are 13 kJ/mol (17%) off on average, which is over a hundredfold in rate. It orders 49 of 53 clearly different pairs of molecules' rates rightly, but its differences are about as far off as the measured ones are large. Against 19 etch rates of Si, Ge and their compounds, each taken as one site's barrier, it's 27 kJ/mol (30%) off, and orders only 16 of 21 clear pairs rightly, so it doesn't predict selectivities. Its 22 activation energies are 30 kJ/mol (51%) too low on average. No molecule tested an oxidation, fluoride's attack on Si, or any bond of Si or Ge but Si–O, and nothing tested HfO₂, ZrO₂, a low-k film or any III–V compound but AlN. For Si–Si and Si–H bonds, ωB97M-V's barriers are 4 kJ/mol (5%) off on average against five etch rates of silicon, in baths with no oxidant. In our own tests, three new searches in place of the one, with an earlier and less thorough way of following them up, moved 102 barriers by 4 kJ/mol (6%) on average, 13 of them by over 10, and by at most 26. Converging and vibrating the structures again in a triple-zeta basis on every atom moved 21 smaller cases' barriers by 1.2 kJ/mol (1.4%) on average, and by at most 4. The forces leave out the grid's response. Adding it, on a finer grid, moved 34 structures' free energies by 0.3 kJ/mol on average (0.4% of a typical barrier), and by at most 3.", "separate_reactants": {"about": "The zero of every level is the cluster alone at 1 mol/L, and the etchant together with its waters at 1 mol/L, each in the continuum.", "cluster": {"centre": "Si2", "centre's_charge": 0.2, "centre's_neighbours": [{"atoms": "Si2–H7", "group": "H, which leaves", "length_ang": 1.489, "bond_order": 0.96, "charge": -0.11}, {"atoms": "Si2–Si1", "group": "SiH₃", "length_ang": 2.347, "bond_order": 1.01, "charge": 0.4, "angle_from_the_leaving_atom": 110}, {"atoms": "Si2–Si3", "group": "SiH₃", "length_ang": 2.348, "bond_order": 1.01, "charge": 0.4, "angle_from_the_leaving_atom": 110}, {"atoms": "Si2–H8", "group": "H", "length_ang": 1.489, "bond_order": 0.96, "charge": -0.11, "angle_from_the_leaving_atom": 108}], "highest_filled_eV": -9.796, "lowest_empty_eV": 1.121}, "etchant_with_its_waters": {"molecules": "H₃PO₄ + 3 H₂O", "highest_filled_eV": -11.023, "imaginary_modes_counted_as_real_per_cm": ["14i"]}}, "mechanism": "direct: no adduct of the new group was found to lie on the path", "lowest_path_found": [{"point": "the reactants' complex", "molecules": "H₃PO₄ + Si₃H₈ + 3 H₂O", "free_energy_at_25_C_kJ_per_mol": {"ωB97M-V": 30.3, "PBE0-D3(BJ)": 29.3, "r²SCAN-D4": 30.6, "LC-ωPBE-D3(BJ)": 29.8, "CCSD(T)": 34.1, "ωB97M-V in C-PCM": 37.5}, "energy_without_thermal_terms_by_ωB97M-V_kJ_per_mol": -27.8, "centre": "Si2", "centre's_charge": 0.2, "centre's_neighbours": [{"atoms": "Si2–H4", "group": "H, which leaves", "length_ang": 1.484, "bond_order": 0.96, "charge": -0.12}, {"atoms": "Si2–Si1", "group": "SiH₃", "length_ang": 2.347, "bond_order": 1.01, "charge": 0.4, "angle_from_the_leaving_atom": 110}, {"atoms": "Si2–Si3", "group": "SiH₃", "length_ang": 2.347, "bond_order": 1.01, "charge": 0.4, "angle_from_the_leaving_atom": 111}, {"atoms": "Si2–H16", "group": "H", "length_ang": 1.491, "bond_order": 0.96, "charge": -0.11, "angle_from_the_leaving_atom": 107}]}, {"point": "saddle 1", "what": "Between the two ends of its descents, Si2–O9 forms, Si2–H4 breaks, H24 moves from O10 to O12 and H27 moves from O12 to H4.", "unstable_mode_per_cm": "852i", "that_mode_mostly_changes": ["H4–H27", "O12–H27", "Si2–H4"], "free_energy_at_25_C_kJ_per_mol": {"ωB97M-V": 113.0, "PBE0-D3(BJ)": 103.8, "r²SCAN-D4": 99.7, "LC-ωPBE-D3(BJ)": 110.5, "CCSD(T)": 127.9, "ωB97M-V in C-PCM": 123.8}, "energy_without_thermal_terms_by_ωB97M-V_kJ_per_mol": 65.3, "centre": "Si2", "centre's_charge": 0.47, "centre's_neighbours": [{"atoms": "Si2–H4", "group": "H, which leaves", "length_ang": 1.752, "bond_order": 0.42, "charge": -0.28}, {"atoms": "Si2–Si1", "group": "SiH₃", "length_ang": 2.34, "bond_order": 0.98, "charge": 0.38, "angle_from_the_leaving_atom": 84}, {"atoms": "Si2–Si3", "group": "SiH₃", "length_ang": 2.335, "bond_order": 0.98, "charge": 0.4, "angle_from_the_leaving_atom": 82}, {"atoms": "Si2–O9", "group": "O(P)", "length_ang": 1.861, "bond_order": 0.41, "charge": -1.0, "hydrogen_bonds_accepted": 0, "angle_from_the_leaving_atom": 178}, {"atoms": "Si2–H16", "group": "H", "length_ang": 1.482, "bond_order": 0.92, "charge": -0.15, "angle_from_the_leaving_atom": 87}], "other_changing_bonds": [{"atoms": "H4–H27", "length_ang": 1.087, "bond_order": 0.3}, {"atoms": "O10–H24", "length_ang": 1.514, "bond_order": 0.2}, {"atoms": "O12–H24", "length_ang": 1.037, "bond_order": 0.63}, {"atoms": "O12–H27", "length_ang": 1.151, "bond_order": 0.49}]}, {"point": "the products' complex", "molecules": "Si₃H₉PO₄ + H₂ + 3 H₂O", "free_energy_at_25_C_kJ_per_mol": {"ωB97M-V": -23.8, "PBE0-D3(BJ)": -18.4, "r²SCAN-D4": -26.6, "LC-ωPBE-D3(BJ)": -22.0, "CCSD(T)": -21.1, "ωB97M-V in C-PCM": -31.9}, "energy_without_thermal_terms_by_ωB97M-V_kJ_per_mol": -57.1, "centre": "Si2", "centre's_charge": 0.65, "centre's_neighbours": [{"atoms": "Si2–H4", "group": "H₂, which leaves", "length_ang": 3.859, "bond_order": 0, "charge": -0.0}, {"atoms": "Si2–Si1", "group": "SiH₃", "length_ang": 2.351, "bond_order": 0.97, "charge": 0.38}, {"atoms": "Si2–Si3", "group": "SiH₃", "length_ang": 2.351, "bond_order": 0.97, "charge": 0.38}, {"atoms": "Si2–O5", "group": "O(P)", "length_ang": 1.699, "bond_order": 0.65, "charge": -0.95, "hydrogen_bonds_accepted": 0}, {"atoms": "Si2–H16", "group": "H", "length_ang": 1.483, "bond_order": 0.94, "charge": -0.12}], "imaginary_modes_counted_as_real_per_cm": ["65i"]}], "barrier": {"at_25_C_kJ_per_mol": {"ωB97M-V": 113.0, "PBE0-D3(BJ)": 103.8, "r²SCAN-D4": 99.7, "LC-ωPBE-D3(BJ)": 110.5, "CCSD(T)": 127.9, "ωB97M-V in C-PCM": 123.8}, "range_over_the_methods_kJ_per_mol": 28.2, "that_range_as_percent_of_ωB97M-V's_barrier": 25, "by_ωB97M-V_it_runs": "from the separate reactants to saddle 1", "its_parts_by_ωB97M-V_kJ_per_mol": {"energy_in_a_vacuum": 76.5, "the_continuum": -11.3, "zero_point_energy": -4.8, "thermal_enthalpy": -0.9, "minus_T_times_entropy": 53.4}, "the_same_rise_by_the_structures'_B3LYP-D4_kJ_per_mol": 119.8}, "rates": [{"celsius": 25, "barrier_by_ωB97M-V_kJ_per_mol": 113.0, "log10_of_the_rate_per_second_with_1_mol_per_L_of_etchant": {"ωB97M-V": -7.0, "PBE0-D3(BJ)": -5.4, "r²SCAN-D4": -4.7, "LC-ωPBE-D3(BJ)": -6.6, "CCSD(T)": -9.6, "ωB97M-V in C-PCM": -8.9}, "log10_of_the_dilute_rate_constant_from_the_separate_reactants_by_ωB97M-V_L_per_mol_s": -7.0}, {"celsius": 80, "barrier_by_ωB97M-V_kJ_per_mol": 123.1, "log10_of_the_rate_per_second_with_1_mol_per_L_of_etchant": {"ωB97M-V": -5.3, "PBE0-D3(BJ)": -4.0, "r²SCAN-D4": -3.4, "LC-ωPBE-D3(BJ)": -5.0, "CCSD(T)": -7.6, "ωB97M-V in C-PCM": -7.0}}, {"celsius": 160, "barrier_by_ωB97M-V_kJ_per_mol": 137.9, "log10_of_the_rate_per_second_with_1_mol_per_L_of_etchant": {"ωB97M-V": -3.7, "PBE0-D3(BJ)": -2.6, "r²SCAN-D4": -2.1, "LC-ωPBE-D3(BJ)": -3.4, "CCSD(T)": -5.5, "ωB97M-V in C-PCM": -5.0}}], "net_reaction": {"about": "That bond's reaction with the neutral reagent, between separate molecules in the continuum with no explicit water, each at 1 mol/L but for water, which is pure. Against eight measured equilibria, ωB97M-V's net reactions are 28 kJ/mol (109%) too favourable for the four in which HF replaces a borate's OH, and 6 (47%) off on average for the rest.", "smiles": "O=P(O)(O)O + [SiH3][SiH2][SiH3] >> O=P(O)(O)O[SiH]([SiH3])[SiH3] + [H][H]", "free_energy_at_25_C_kJ_per_mol": {"ωB97M-V": -39.3, "PBE0-D3(BJ)": -32.2, "r²SCAN-D4": -40.1, "LC-ωPBE-D3(BJ)": -39.2, "CCSD(T)": -38.8, "ωB97M-V in C-PCM": -44.3}, "energy_without_thermal_terms_by_ωB97M-V_kJ_per_mol": -48.2}, "other_saddles_or_held_points": {"about": "These are the structures' own B3LYP-D4 energies, with no thermal terms, above the reactants' complex. None is on the paths above.", "list": [{"between": ["the products' complex", "an adduct"], "is_a_saddle": true, "energy_kJ_per_mol": 111.5, "changing_bonds_ang": ["Si–H 1.72", "H–H 1.12", "O–H 1.12"]}]}, "starts_in_the_search": 9431, "series": ["Si–H, with H or SiH₃ on the centre, in which what changes is the number of SiH₃ groups on the centre", "MH–H with two M′H₃ groups, in which what changes is the elements M and M′", "SiH(SiH₃)₂–H with each etchant"], "structures_ang": {"the separate cluster": ["Si 0.111 -1.782 0.814", "Si -0.860 0.305 0.353", "Si 0.521 1.559 -1.073", "H 0.327 -2.533 -0.451", "H 1.427 -1.596 1.481", "H -0.759 -2.597 1.703", "H -2.189 0.105 -0.289", "H -1.071 1.049 1.626", "H -0.070 2.893 -1.359", "H 0.709 0.839 -2.360", "H 1.854 1.757 -0.445"], "the reactants' complex": ["Si 0.454 -2.997 -1.720", "Si -0.732 -2.324 0.191", "Si 0.591 -2.449 2.125", "H -1.280 -0.958 0.001", "O 1.425 2.805 0.260", "P 1.628 1.366 0.877", "O 0.397 1.076 1.821", "O 1.593 0.333 -0.305", "O 2.889 1.275 1.640", "O -0.026 0.773 -2.274", "O -2.079 1.607 0.983", "O -0.876 3.048 -0.995", "H 1.696 -2.205 -1.897", "H 0.830 -4.431 -1.592", "H -0.381 -2.845 -2.943", "H -1.890 -3.249 0.364", "H -0.111 -1.861 3.296", "H 1.893 -1.760 1.949", "H 0.863 -3.882 2.424", "H 0.561 2.968 -0.234", "H -0.525 1.245 1.471", "H 0.954 0.501 -1.081", "H 0.456 0.921 -3.103", "H -0.400 1.650 -2.026", "H -2.563 0.819 0.683", "H -2.634 2.006 1.672", "H -1.243 3.906 -1.260", "H -1.490 2.663 -0.325"], "saddle 1": ["Si -1.461 -0.853 1.538", "Si -0.003 -1.157 -0.267", "Si 0.470 -3.340 -0.949", "H 1.151 -1.571 0.985", "O -1.876 1.596 -0.995", "P -1.926 0.487 -2.126", "O -0.948 1.002 -3.287", "O -3.324 0.298 -2.576", "O -1.216 -0.781 -1.627", "O 1.313 2.126 2.079", "O 0.487 2.700 -0.492", "O 2.535 -0.110 1.961", "H -2.886 -0.687 1.137", "H -1.079 0.339 2.344", "H -1.379 -2.036 2.439", "H 0.921 -0.064 -0.657", "H 0.224 -4.270 0.188", "H 1.907 -3.461 -1.320", "H -0.336 -3.814 -2.108", "H -0.982 2.011 -0.811", "H -1.282 1.776 -3.774", "H 0.509 3.646 -0.713", "H 1.134 2.284 -1.086", "H 2.039 0.799 2.031", "H 0.501 2.009 2.598", "H 1.003 2.358 1.169", "H 1.822 -0.856 1.452", "H 2.681 -0.433 2.869"], "the products' complex": ["Si -1.559 -3.474 -0.192", "Si 0.325 -2.506 -1.214", "Si 2.280 -2.751 0.068", "H 2.921 0.176 -2.193", "O 0.025 -0.858 -1.496", "P -0.259 0.396 -0.609", "O -1.597 0.027 0.126", "O 0.905 0.369 0.445", "O -0.332 1.653 -1.398", "O -0.829 3.712 0.359", "O 1.059 2.485 1.914", "O -2.647 1.982 1.448", "H -2.802 -3.084 -0.906", "H -1.655 -3.058 1.229", "H -1.409 -4.952 -0.249", "H 0.523 -3.058 -2.576", "H 3.358 -1.866 -0.441", "H 2.724 -4.167 -0.041", "H 2.020 -2.445 1.497", "H 2.863 0.768 -2.667", "H -2.042 0.785 0.652", "H 0.996 1.200 1.036", "H -0.915 4.619 0.029", "H -0.654 3.136 -0.424", "H 0.449 3.097 1.434", "H 1.933 2.905 1.873", "H -3.563 2.161 1.185", "H -2.119 2.747 1.110"]}, "run_times": ["search by a learned potential (OrbMol-v2) plus a model of solvation (28 atoms): 577 s on 32 vCPUs (Intel Xeon).", "convergence of saddles, with the descents to their ends, by B3LYP-D4 in C-PCM water, in PySCF, 3 runs (28 atoms): 1,653 to 3,923 s each on 8 vCPUs (AMD EPYC).", "relaxation of the lowest candidates by B3LYP-D4 in C-PCM water, in PySCF, 3 runs (17 to 28 atoms): 435 to 1,186 s each on 8 vCPUs (AMD EPYC).", "vibrations by B3LYP-D4 in C-PCM water, in PySCF, 3 runs (28 atoms): 505 to 598 s each on 32 vCPUs (AMD EPYC, Intel Xeon).", "search by a learned potential (OrbMol-v2) plus a model of solvation, 3 runs (11 to 17 atoms): 46 to 428 s each on 16 vCPUs (AMD EPYC, Intel Xeon).", "relaxation of the lowest candidates by B3LYP-D4 in C-PCM water, in PySCF, 4 runs (2 to 17 atoms): 12 to 276 s each on 4 vCPUs (AMD EPYC).", "vibrations by B3LYP-D4 in C-PCM water, in PySCF, 3 runs (2 to 11 atoms): 4 to 121 s each on 4 vCPUs (AMD EPYC).", "vibrations by B3LYP-D4 in C-PCM water, in PySCF, 2 runs (17 atoms): 212 to 293 s each on 16 vCPUs (AMD EPYC).", "search by a learned potential (OrbMol-v2) plus a model of solvation, 2 runs (2 to 8 atoms): 13 to 161 s each on 4 vCPUs (AMD EPYC).", "def2-TZVPD single points in PySCF, in four functionals in SMD water, and in ωB97M-V also in C-PCM and a vacuum, 8 runs (2 to 28 atoms): 5 to 1,006 s each on 4 vCPUs (AMD EPYC, Intel Xeon)."]}